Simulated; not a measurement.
{"formula": "Pd7AlP2Te2", "space_group": "I4/mmm", "property": "orbital make-up of the electronic states", "method": {"name": "r²SCAN, with Löwdin's projections of the states", "program": "our DFT code", "known_error": "In our tests on 61 crystals, our DFT code and VASP agreed within 0.05 eV on a centre and 1 point on a share nine times in ten, but another choice of orbitals often changes a share by 10 to 60% of itself, and typically moves a centre by 0.1 eV, or by 0.3 for an early metal's d and 0.7 for a metal's p."}, "notes": ["Our DFT code projects the states on free atoms' orbitals, made orthogonal by Löwdin's method, and our own script averages over energy, so counts and shares are approximate.", "A shell's centre is the mean energy of the middle 80% of its filled states, over all its element's atoms, and its marks are the means around their 10% and 90% points. Its count includes its share of the bonds, so a formally empty shell has one too.", "Energies are from the Fermi level, and states are counted down to −12 eV, or −17 for Al 3p, P 3p, Te 5s and Te 5p. A shell may have gaps between its marks, so its centre is a mean and needn't be a level. Weight in a distant band can pull a mark far out, and the centre too.", "Densities of states are of both spins, and are converged to about 5%, except beside narrow peaks and in dips. Those at the Fermi level are averaged over about 0.1 eV, so beside a steep edge they take in its tail.", "The rest of the states lies in shells that aren't named, such as most elements' outer s, or in no orbital, as between the atoms. Most metals' empty p shells aren't projected on, so their neighbours' counts and shares take in part of that weight.", "These states are calculated without spin–orbit coupling, which would split Te 5p."], "values": {"filled_shells": {"Pd 4d": {"electrons_per_atom": 9.2, "centre_eV": -3.52, "lower_mark_eV": -5.6, "upper_mark_eV": -1.7}, "Al 3p": {"electrons_per_atom": 2.0, "centre_eV": -3.91, "lower_mark_eV": -6.2, "upper_mark_eV": -0.9}, "P 3p": {"electrons_per_atom": 3.4, "centre_eV": -4.1, "lower_mark_eV": -6.3, "upper_mark_eV": -0.8}, "Te 5s": {"electrons_per_atom": 1.8, "centre_eV": -11.56, "lower_mark_eV": -12.7, "upper_mark_eV": -6.0}, "Te 5p": {"electrons_per_atom": 4.1, "centre_eV": -3.41, "lower_mark_eV": -5.8, "upper_mark_eV": -0.6}}, "states_at_the_fermi_level_per_eV_per_atom": 0.27, "mean_states_per_eV_per_atom_in_ranges_from_the_fermi_level": {"−1.5 to 0 eV": 0.54, "−0.3 to 0 eV": 0.32, "0 to 0.3 eV": 0.26, "0 to 1.5 eV": 0.41}, "shares_at_the_fermi_level_percent": {"Te 5p": 34, "Pd 4d": 29, "P 3p": 18, "Al 3p": 6, "Te 5s": 1, "the rest": 12}, "states_at_the_fermi_level_per_eV_per_atom_of_its_element": {"Pd 4d": 0.14, "Al 3p": 0.19, "P 3p": 0.29, "Te 5s": 0.022, "Te 5p": 0.56}}, "structure": {"cell": {"a": 3.905, "c": 28.307}, "sites": [["Pd", "2a", 0, 0, 0], ["Pd", "4e", 0, 0, 0.1969], ["Pd", "8g", 0, 0.5, 0.0696], ["Al", "2b", 0, 0, 0.5], ["P", "4e", 0, 0, 0.1153], ["Te", "4e", 0, 0, 0.2934]], "relaxed_in": "r²SCAN", "starting_structure": "a calculated one from the Alexandria database"}, "ground_state": {"method": "r²SCAN", "program": "our DFT code", "energy_above_hull_meV_per_atom": 52, "magnetic_order": "none"}, "notes_on_the_results": {"notes": ["Within 1.5 eV of the Fermi level the density of states, per eV and atom and averaged over about 0.1 eV, is highest (1.02) at −1.45 eV. Within 1.5 eV of the Fermi level it is lowest (0.24) at +0.15 eV."]}, "run_times": {"this_property": ["Our DFT code, r²SCAN single point with density of states (12 atoms, 9×9×9 k-mesh, 17×17×17 k-mesh for the density of states): 66 s on 16 vCPUs (Intel Xeon)."]}}